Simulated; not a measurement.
{"formula": "AmCmV2O8", "space_group": "I-4m2", "property": "band gap", "method": {"name": "HSE06, without phonons or spin–orbit coupling", "program": "our DFT code", "known_error": "We have no test on such magnets, and in our tests on four magnetic dioxides of actinides HSE06 missed the measured gap by 0.3 eV on average."}, "notes": ["Whether the gap is direct is judged in the zone of the magnetic cell, which is 4 times as large as the crystal's primitive cell and folds its bands.", "With americium this gap may depend on the code: in our one test, of its diiodide, VASP's was 0.4 eV narrower than our DFT code's.", "HSE06 with spin–orbit coupling isn't set up here for magnets.", "Spin–orbit coupling, which is left out, splits a partly filled f shell, and may change this gap markedly.", "The remaining notes are on the crystal's structure and ground state.", "Nearly all the compounds of Am and Cm from which the hull is built are copies of like elements' compounds, so a missing competing phase is likelier than usual.", "A partly filled 5f shell has several states in r²SCAN, and a calculation can end in one that is up to 0.1 eV per atom above the lowest, with another gap and another ranking of the magnetic orders. In our tests against measurement, r²SCAN bound trivalent americium too weakly, by about 0.8 eV for each Am atom, and tetravalent by 0.4. So it can make americium divalent where it really isn't.", "The ground state's moments on americium are the spins alone, without the orbital moments that spin–orbit coupling brings. In trivalent americium, the usual kind, the orbital moment cancels the spin, so americium may really have no moment.", "r²SCAN puts the filled 5f levels of americium too high and the empty ones too low, so the real gap may be much wider than r²SCAN's, as it was by 1.5 to 2 eV in our tests of three dioxides.", "The ground state's band edges weren't searched for again with spin–orbit coupling, so its gap with that may be too wide. The ground state's two gaps alone don't show whether spin–orbit coupling has inverted the bands.", "r²SCAN can choose the wrong magnetic order, or give one to a crystal that really has none."], "structure": {"cell": {"a": 7.303, "c": 6.416}, "sites": [["Am", "2a", 0, 0, 0], ["Cm", "2c", 0, 0.5, 0.25], ["V", "2b", 0, 0, 0.5], ["V", "2d", 0, 0.5, 0.75], ["O", "8i", 0.1811, 0, 0.6691], ["O", "8i", 0.319, 0, 0.0801]], "relaxed_in": "r²SCAN", "starting_structure": "a guess, made by putting other elements into another crystal's structure, with its cell estimated from like compounds, by learned potentials and a fit to DFT's volumes"}, "values": {"band_gap_eV": 3.13, "gap_type": "direct", "least_direct_gap_eV": 3.13, "band_gap_with_spin_orbit_eV": null}, "ground_state": {"method": "r²SCAN", "program": "our DFT code", "energy_above_hull_meV_per_atom": 1, "band_gap_eV": 0.7, "band_gap_with_spin_orbit_eV": 0.43, "magnetic_order": "antiferromagnetic"}, "run_times": {"this_property": ["Our DFT code, HSE06 single point with band energies, 2 runs (48 atoms, 16 k-points, spin-polarised): 19 min (bands at 5 k-points) and 48 min (bands at 4 k-points) on 32 vCPUs (Intel Xeon).", "Our DFT code, PBEsol+U single point, 2 runs (48 atoms, 4 k-points, spin-polarised): 3.2 to 4.5 min each on 4 vCPUs (Intel Xeon).", "Our DFT code, PBEsol+U search for the lowest filling of the orbitals (48 atoms, 4 k-points, spin-polarised, light settings): 6.7 min on 16 vCPUs (Intel Xeon).", "Together these used 38 vCPU-hours."]}}